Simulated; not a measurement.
{"formula": "LaCrO4F", "space_group": "C2/m", "property": "effective masses", "method": {"name": "r²SCAN without spin–orbit coupling or phonons, as the bare bands' conductivity masses, averaged over each edge's carriers at 300 K", "program": "The DFT code and BoltzTraP2 26.3.1", "known_error": "We have no test on bands as narrow as its holes', whose masses depend strongly on the functional, and whose real carriers often hop as small polarons, while in our tests the electrons' masses of 12 semiconductors were 8% off HSE06's."}, "notes": ["A carrier's mass is the harmonic mean over directions.", "The distance to the next band is the least at one k-point, among the states within 0.1 eV of the edge.", "Coordinates of k are in the reciprocal axes of the conventional cell.", "The remaining notes are on the crystal's structure and ground state.", "In a chromate or an alkali metal's vanadate, the gap in r²SCAN can be too wide, as four were by 15 to 23% in our tests."], "structure": {"cell": {"a": 9.656, "b": 7.538, "c": 6.864, "beta": 105.72}, "sites": [["La", "4i", 0.2074, 0, 0.1159], ["Cr", "4i", 0.3517, 0, 0.7281], ["O", "4i", 0.2624, 0, 0.4926], ["O", "4i", 0.4778, 0, 0.2511], ["O", "8j", 0.1924, 0.3269, 0.1502], ["F", "4i", 0.0183, 0, 0.8203]], "relaxed_in": "r²SCAN", "starting_structure": "a calculated one from the Alexandria database"}, "values": {"electron_mass_mₑ": 2.4, "electron_masses_by_direction_mₑ": {"at 4° from [10−1]": 2.1, "along b": 2.5, "at 16° from [101]": 2.5}, "electron_density_of_states_mass_mₑ": 2.2, "effective_density_of_conduction_states_at_300_K_per_cm3": 8.4e+19, "conduction_bottom_at": "zone-boundary point k = (0, 0, 0.5)", "distance_to_the_next_conduction_band_eV": 0.13, "hole_mass_mₑ": 7.0, "hole_masses_by_direction_mₑ": {"at 7° from c": 3.3, "at 7° from the normal to the bc plane": 9.9, "along b": 47}, "hole_density_of_states_mass_mₑ": 7.8, "effective_density_of_valence_states_at_300_K_per_cm3": 5.5e+20, "valence_top_at": "Γ", "distance_to_the_next_valence_band_eV": 0.17}, "ground_state": {"method": "r²SCAN", "program": "dft", "energy_above_hull_meV_per_atom": 11, "magnetic_order": "none"}, "run_times": {"this_property": ["r²SCAN single point with band energies, 4 runs (14 atoms, 45 k-points): from 10 s (bands at 72 k-points) to 24 s (bands at 320 k-points) on 16 vCPUs (AMD EPYC), summing to 69 s.", "r²SCAN single point with band energies (14 atoms, 45 k-points, bands at 47 k-points): 20 s on 4 vCPUs (AMD EPYC).", "BoltzTraP2, band interpolation and Boltzmann transport (14 atoms, 9 bands, 375 irreducible k-points): 7 s on 4 vCPUs (Intel Xeon).", "Together these used 20 vCPU-minutes."]}}